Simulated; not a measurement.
{"formula": "Ce2AgO2Se2", "space_group": "P-4m2", "property": "magnetic moments under pressure", "method": {"name": "r²SCAN, from cells of slightly less and more volume with the shape and atoms relaxed, at 0 K", "program": "dft", "known_error": "In our tests of r²SCAN on three strongly magnetic metals, the net moment's fall with pressure was within 12% of the measured one in two of them, but three times too small in YFe₂, and in 29 crystals whose d ln m/d ln V was 1 or more, another meta-GGA found no magnetic order in half, and typically differed by a factor of two in the rest."}, "notes": ["The remaining notes are on the crystal's structure and ground state.", "r²SCAN leaves the 4f electron of trivalent Ce at the Fermi level, which can make an insulator a metal. A partly filled 4f shell has several states in r²SCAN, and a calculation can end in one that is up to 0.1 eV per atom above the lowest.", "r²SCAN can give a metal moments that are too large, or that the real one lacks, and can choose the wrong order."], "caution": "Some of these results are doubtful; see the notes after them.", "structure": {"cell": {"a": 3.924, "c": 9.109}, "sites": [["Ag", "1a", 0, 0, 0], ["Ce", "2g", 0, 0.5, 0.361], ["O", "1c", 0.5, 0.5, 0.5], ["O", "1d", 0, 0, 0.5], ["Se", "2g", 0, 0.5, 0.8023]], "relaxed_in": "r²SCAN", "starting_structure": "a guess, made by putting other elements into another crystal's structure, and relaxing or resizing it with learned potentials"}, "values": {"log_moment_slope_with_log_volume": 0.61, "hydrostatic_bulk_modulus_GPa": 77.4}, "ground_state": {"method": "r²SCAN", "program": "dft", "energy_above_hull_meV_per_atom": 0, "magnetic_order": "ferromagnetic", "kind_of_order_is_decided_in_this_method": false}, "notes_on_the_results": {"notes": ["With 2% less and more volume (steps of 0.02 in ln V), and the shape and atoms relaxed, in the same magnetic order, the pressure changes by +1.63 and −1.47 GPa, which is a bulk modulus of 77.4 GPa. Each 1% of volume changes a by 0.22% and c by 0.57%.", "The integral of the spin density's size, which is 0.20 μB per atom, changes by −1.18% when squeezed and by +1.24% when stretched, so d ln m/d ln V is 0.61. The net moment doesn't change.", "Its elastic constants didn't settle whether the structure is mechanically stable, and these results are for it with its symmetry kept.", "The remaining notes are on the crystal's structure and ground state.", "The magnetic order is undecided, since an order that lay near or below parallel spins in rougher runs has no final run on this structure.", "A distortion to a lower symmetry shifts atoms by up to 0.02 Å, which is averaged out in the structure that is given."]}, "run_times": {"this_property": ["r²SCAN relaxation in a fixed cell, 6 runs (28 atoms, 160 k-points, spin-polarised): from 18 min (3 steps) to 84 min (8 steps) on 16 vCPUs, summing to 4.5 h.", "r²SCAN relaxation in a fixed cell (28 atoms, 160 k-points, spin-polarised, 6 steps): 1.9 h on 32 vCPUs (Intel Xeon).", "r²SCAN relaxation in a fixed cell, with its SCF unconverged (28 atoms, 160 k-points, spin-polarised): 28 min on 16 vCPUs (Intel Xeon).", "Together these used 139 vCPU-hours."]}}